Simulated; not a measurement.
{"formula": "Ba2Nd2Co4O11", "space_group": "P2/m", "property": "magnetic moments under pressure", "method": {"name": "r²SCAN+U (U = 2.3 eV on Co), from cells of slightly less and more volume with the shape and atoms relaxed, at 0 K", "program": "our DFT code", "known_error": "In our tests of r²SCAN on three strongly magnetic metals, the net moment's fall with pressure was within 12% of the measured one in two of them, but three times too small in YFe₂, and in 29 crystals whose d ln m/d ln V was 1 or more, another meta-GGA found no magnetic order in half, and typically differed by a factor of two in the rest; none of those tests used our PAW files with 4f in the core."}, "notes": ["The remaining notes are on the crystal's structure and ground state.", "A real form can lie above another if it is made at high pressure or temperature. DFT can also misrank two forms, as r²SCAN puts rutile above anatase, and hcp Co above bcc.", "Nd is calculated as trivalent, with its 4f electrons held in the core, so their moment and levels are left out. Its PAW file is pslibrary's, regenerated with an added f projector that was set by agreement with VASP.", "r²SCAN+U can choose the wrong magnetic order, or give one to a crystal that really has none.", "With a U, an order of the d orbitals can distort a crystal far more than it really does."], "caution": "The crystal's structure or ground state is in some doubt; see the notes after the results.", "values": {"log_moment_slope_with_log_volume": 0.21, "hydrostatic_bulk_modulus_GPa": 144}, "structure": {"cell": {"a": 7.672, "b": 3.935, "c": 7.871, "beta": 90.18}, "sites": [["Ba", "2m", 0.0002, 0, 0.7511], ["Nd", "2m", 0.4982, 0, 0.7699], ["Co", "2n", 0.2513, 0.5, 0.001], ["Co", "2n", 0.2535, 0.5, 0.4991], ["O", "1b", 0, 0.5, 0], ["O", "1e", 0.5, 0.5, 0], ["O", "1f", 0, 0.5, 0.5], ["O", "2m", 0.2691, 0, 0.9998], ["O", "2m", 0.3021, 0, 0.5011], ["O", "2n", 0.2937, 0.5, 0.7278], ["O", "2n", 0.2989, 0.5, 0.2731]], "relaxed_in": "r²SCAN+U (U = 2.3 eV on Co)", "starting_structure": "a measured one from the Crystallography Open Database"}, "ground_state": {"method": "r²SCAN+U", "program": "our DFT code", "energy_above_hull_meV_per_atom": 17, "magnetic_order_without_4f_moments": "antiferromagnetic"}, "notes_on_the_results": {"notes": ["With 2% less and more volume (steps of 0.02 in ln V), and the shape and atoms relaxed, in the same magnetic order, the pressure changes by +3.03 and −2.75 GPa, which is a bulk modulus of 144 GPa. Each 1% of volume changes a by 0.39%, b by 0.28% and c by 0.34%, and the angles too.", "The integral of the spin density's size, which is 0.63 μB per atom, changes by −0.42% when squeezed and by +0.43% when stretched, so d ln m/d ln V is 0.21.", "The remaining notes are on the crystal's structure and ground state.", "The crystal's structure is within 0.1 Å of space group Pmmm.", "The crystal's relaxation began in space group Pmmm with 19 atoms in the primitive cell, and didn't keep that symmetry.", "Another structure of this formula, one from the Materials Project in space group I4/mmm, lies 9 meV per atom below the crystal.", "The crystal comes out as a metal with its U, which suits insulators: a U favours moments, and an order of charges or orbitals that would open a gap can be missed."]}, "run_times": {"this_property": ["Our DFT code, r²SCAN+U relaxation in a fixed cell, 7 runs (38 atoms, 200 k-points, spin-polarised): from 3.6 min (1 step) to 12 min (7 steps) on 16 vCPUs (AMD EPYC), summing to 56 min."]}}